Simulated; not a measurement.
{"formula": "GaCrF6", "space_group": "R-3", "property": "band gap and magnetic moments under pressure", "method": {"name": "r²SCAN+U (U = 1 eV on Cr), from cells of slightly less and more volume with the shape and atoms relaxed, at 0 K", "program": "dft", "known_error": "In our tests of r²SCAN on nine mostly stiff crystals without moments, the gap's dE/d ln V was on average 1.0 eV from the measured one and its dE/dP 7 meV per GPa, though a soft crystal's error per GPa can be many times that, and those tests say nothing of a magnet's slopes."}, "notes": ["The remaining notes are on the crystal's structure and ground state.", "In our tests on five chlorides and bromides, the gap in r²SCAN with a U was up to 1.5 eV too narrow. We have tested no fluoride, whose gap may be several eV too narrow.", "r²SCAN+U can choose the wrong magnetic order, or give one to a crystal that really has none."], "structure": {"cell": {"a": 4.938, "c": 13.195}, "sites": [["Ga", "3a", 0, 0, 0], ["Cr", "3b", 0, 0, 0.5], ["F", "18f", 0.0023, 0.3776, 0.7494]], "relaxed_in": "r²SCAN+U (U = 1 eV on Cr)", "starting_structure": "a calculated one, made by putting other elements into a structure from the Materials Project or the Crystallography Open Database and relaxing it with the learned potential PET-OMat"}, "values": {"gap_slope_with_pressure_meV_per_GPa": 70.4, "gap_slope_with_log_volume_eV": -2.62, "least_direct_gap_slope_with_log_volume_eV": -2.62, "log_moment_slope_with_log_volume": 0.0, "hydrostatic_bulk_modulus_GPa": 37.2}, "ground_state": {"method": "r²SCAN+U", "program": "dft", "energy_above_hull_meV_per_atom": 1, "band_gap_eV": 3.6, "magnetic_order": "ferromagnetic"}, "notes_on_the_results": {"notes": ["With 2% less and more volume (steps of 0.02 in ln V), and the shape and atoms relaxed, in the same magnetic order, the pressure changes by +0.80 and −0.69 GPa, which is a bulk modulus of 37.2 GPa. Each 1% of volume changes a by 0.51% and c by −0.03%.", "The r²SCAN+U gap changes by +52 meV when squeezed and by −53 meV when stretched, so dE/d ln V is −2.62 eV and dE/dP is 70.4 meV per GPa.", "The gap stays direct, so the least direct gap has nearly the same slope.", "The integral of the spin density's size, which is 0.39 μB per atom, changes by 0.00% when squeezed and by −0.01% when stretched, so d ln m/d ln V is 0.00. The net moment doesn't change."]}, "run_times": {"this_property": ["r²SCAN+U relaxation in a fixed cell, 5 runs (8 atoms, 432 k-points, spin-polarised): from 9 s (1 step) to 15 s (4 steps) on 16 vCPUs (AMD EPYC), summing to 58 s.", "r²SCAN+U single point with band energies, 2 runs (8 atoms, 432 k-points, bands at 41 k-points, spin-polarised): 14 to 15 s each on 4 vCPUs (AMD EPYC).", "r²SCAN+U single point with band energies (8 atoms, 432 k-points, bands at 41 k-points, spin-polarised): 6 s on 16 vCPUs (AMD EPYC).", "Together these used 19 vCPU-minutes."]}}